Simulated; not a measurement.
{"formula": "KCaScCl6", "space_group": "P-31c", "property": "band gap under pressure", "method": {"name": "r²SCAN+rVV10, from cells of slightly less and more volume with the shape and atoms relaxed, at 0 K", "program": "dft", "known_error": "In our tests of r²SCAN on nine mostly stiff crystals without moments, the gap's dE/d ln V was on average 1.0 eV from the measured one and its dE/dP 7 meV per GPa, though a soft crystal's error per GPa can be many times that."}, "notes": ["The remaining notes are on the crystal's structure and ground state.", "The gap of a halide in r²SCAN+rVV10 is typically 25 to 35% too narrow, by our tests."], "caution": "Some of these results are doubtful; see the notes after them.", "values": {"gap_slope_with_pressure_meV_per_GPa": -22.8, "gap_slope_with_log_volume_eV": 0.37, "least_direct_gap_slope_with_log_volume_eV": -0.17, "hydrostatic_bulk_modulus_GPa": 16.4}, "structure": {"cell": {"a": 6.836, "c": 12.871}, "sites": [["K", "2b", 0, 0, 0], ["Ca", "2c", "1/3", "2/3", 0.25], ["Sc", "2d", "2/3", "1/3", 0.25], ["Cl", "12i", 0.0249, 0.3816, 0.6374]], "relaxed_in": "r²SCAN+rVV10", "starting_structure": "a calculated one from the Alexandria database"}, "ground_state": {"method": "r²SCAN+rVV10", "program": "dft", "energy_above_hull_meV_per_atom": 4, "band_gap_eV": 4.66, "magnetic_order": "none"}, "notes_on_the_results": {"notes": ["With 2% less and more volume (steps of 0.02 in ln V), and the shape and atoms relaxed, the pressure changes by +0.35 and −0.31 GPa, which is a bulk modulus of 16.4 GPa. Each 1% of volume changes a by 0.08% and c by 0.85%.", "The r²SCAN+rVV10 gap changes by −11 meV when squeezed and by +4 meV when stretched, so dE/d ln V is 0.37 eV and dE/dP is −22.8 meV per GPa. The two sides differ, so that slope is rough.", "The least direct gap changes by +1 meV when squeezed and by −6 meV when stretched, so its dE/d ln V is −0.17 eV and its dE/dP is 10.3 meV per GPa. The two sides differ, so that slope is rough.", "A slope of under 1 eV in the volume is within the method's error, so even its sign is unsure."]}, "run_times": {"this_property": ["r²SCAN+rVV10 relaxation in a fixed cell, 5 runs (18 atoms, 75 k-points): from 9 s (2 steps) to 55 s (4 steps) on 16 vCPUs (Intel Xeon), summing to 2.0 min.", "r²SCAN+rVV10 single point with band energies, 3 runs (18 atoms, 32 k-points, bands at 22 k-points): 5 to 8 s each on 16 vCPUs, summing to 20 s.", "Together these used 37 vCPU-minutes."]}}